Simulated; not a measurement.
{"formula": "RbTi2Br9", "space_group": "P2/c", "property": "point defect", "of": {"defect": "Ga on Ti's site"}, "method": {"name": "HSE06 supercell at one k-point, with the atoms held where r²SCAN+rVV10 left them after a search in PBEsol, and corrected for its size", "program": "VASP 6.6.1, with our DFT code for the band gap and the permittivities, and pydefect 0.10.1 for the correction"}, "notes": ["Charges from +1 to −1 were calculated, in a supercell of 48 atoms whose images lie 11.6 Å apart. There, at one mean-value k-point, away from Γ, VASP relaxed ten defect structures with PBEsol, and then, with r²SCAN+rVV10, the best at each charge that the defect held. A relaxation stops, often at its first step in the second functional, once it is predicted to gain under 4 meV more in the first or 8 meV in the second, and that gain is counted. One that runs out of steps may have up to 50 meV left. The size correction (after Kumagai and Oba) uses a static permittivity of 6.6 to 10.7 by axis.", "Only the nearest neighbours are listed, so longer bonds may be left out.", "The remaining notes are on the crystal's structure and ground state.", "The gap of a halide in r²SCAN+rVV10 is typically 25 to 35% too narrow, by our tests."], "caution": "Some of these results are doubtful; see the notes after them.", "structure": {"cell": {"a": 9.571, "b": 6.518, "c": 12.564, "beta": 113.09}, "sites": [["Rb", "2e", 0, 0.0856, 0.25], ["Ti", "4g", 0.3233, 0.245, 0.6321], ["Br", "2f", 0.5, 0.4571, 0.25], ["Br", "4g", 0.1067, 0.3985, 0.6534], ["Br", "4g", 0.2036, 0.0782, 0.0553], ["Br", "4g", 0.2944, 0.4022, 0.4541], ["Br", "4g", 0.4112, 0.0904, 0.8443]], "relaxed_in": "r²SCAN+rVV10", "starting_structure": "a guess, made by putting other elements into another crystal's structure, and relaxing or resizing it with learned potentials"}, "values": {"host_band_gap_eV": 2.69, "stable_charges": [0, -1], "transition_levels": [{"charges": "0/-1", "above_valence_band_eV": 1.04, "below_conduction_band_eV": 1.65}]}, "ground_state": {"method": "r²SCAN+rVV10", "program": "our DFT code", "energy_above_hull_meV_per_atom": 5, "magnetic_order": "none"}, "notes_on_the_results": {"notes": ["VASP then ran HSE06 on two of the defect's structures and on the perfect cell, with the atoms held. Those are the states that were stable in r²SCAN or might become so, and the hybrid hasn't tested any other charge. The valence-band top is the perfect cell's highest level, moved by r²SCAN's step from its k-point to the true top, and the gap of 2.7 eV is HSE06's by our DFT code.", "As the Fermi level rises through the gap, the defect's charge goes from 0 to −1. (0/−1) lies 1.04 eV above the valence-band top and 1.65 eV below the conduction-band bottom. No positive state was found to be stable in the gap.", "Counting from the valence-band top, the study from r²SCAN+rVV10's energies, in the same gap, has (0/−1) at 0.99 eV.", "At a charge of −1, it has 4 Br at 2.37 to 2.51 Å, where Ti had 6 Br at 2.38 to 2.66 Å (of which 2 Br are now 2.89 to 3.10 Å away), and lies 0.3 Å off the site. At a charge of 0, with one unpaired electron and 85% of the atoms' spin on two Br, it has 4 Br at 2.32 to 2.40 Å, where Ti had 6 Br at 2.38 to 2.66 Å (of which 2 Br are now 3.45 to 3.53 Å away), and lies 0.6 Å off the site.", "HSE06 often makes so wide a gap too narrow, by a few tenths of an eV or, in the widest, by over 2 eV, so levels may lie further from one edge or both than is given, and one just inside the true gap may be missed."], "on_the_method": {"known_error": "Only two deep acceptors' levels were checked, which were 0.06 and 0.13 eV deeper than measured."}}, "run_times": {"this_property": ["Our DFT code, r²SCAN single point (24 atoms, 12 k-points): 10 s on 4 vCPUs (Intel Xeon).", "Our DFT code, r²SCAN single point (24 atoms, 60 k-points): 14 s on 16 vCPUs (Intel Xeon).", "Our DFT code, r²SCAN single point with band energies, 4 runs (24 atoms): from 10 s (45 k-points, bands at 4 k-points) to 16 s (12 k-points, bands at 55 k-points) on 16 vCPUs, summing to 54 s.", "Our DFT code, HSE06 single point with band energies (24 atoms, 12 k-points, bands at 3 k-points): 2.4 min on 32 vCPUs (Intel Xeon).", "Our DFT code, r²SCAN DFPT Γ-point phonons, permittivity and Born charges with their ground state (24 atoms, 24 k-points, further k-points of its own for the field's response): 94 s on 16 vCPUs (AMD EPYC).", "pydefect, finite-size charge corrections, 9 runs: 2 to 3 s each on 4 vCPUs (AMD EPYC), summing to 19 s.", "Its runs, timed or not, include those on the perfect crystal, and the semilocal search for the defect's structures."]}}